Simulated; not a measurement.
{"formula": "Ca3FeN3", "space_group": "Cmcm", "property": "effective masses", "method": {"name": "r²SCAN without spin–orbit coupling or phonons, as the bare bands' conductivity masses, averaged over each edge's carriers at 300 K", "program": "The DFT code and BoltzTraP2 26.3.1"}, "notes": ["A carrier's mass is the harmonic mean over directions.", "The distance to the next band is the least at one k-point, among the states within 0.1 eV of the edge.", "The moments are held in their order, which a real crystal may have lost at 300 K. Another order, even of nearly the same energy, can halve or double a heavy mass.", "Values are capped at 50 mₑ. A heavier mass is only rough, and the interpolation's noise can make it far too light.", "The remaining notes are on the crystal's structure and ground state.", "r²SCAN can choose the wrong magnetic order, or give one to a crystal that really has none."], "caution": "Some of these results are doubtful; see the notes after them.", "values": {"electron_mass_mₑ": 4.0, "electron_masses_by_direction_mₑ": {"along b": 2.2, "along a": 6.3, "along c": 6.8}, "electron_density_of_states_mass_mₑ": 7.6, "effective_density_of_conduction_states_at_300_K_per_cm3": 5.3e+20, "distance_to_the_next_conduction_band_of_its_spin_eV": 0.0, "hole_mass_mₑ": 1.7, "hole_masses_by_direction_mₑ": {"along a": 0.66, "along c": 4.1, "along b": "over 50"}, "hole_density_of_states_mass_mₑ": 3.2, "effective_density_of_valence_states_at_300_K_per_cm3": 1.5e+20, "distance_to_the_next_valence_band_of_its_spin_eV": 0.05}, "structure": {"cell": {"a": 8.561, "b": 9.966, "c": 4.991}, "sites": [["Ca", "4c", 0, 0.1079, 0.25], ["Ca", "8g", 0.2206, 0.3795, 0.25], ["Fe", "4c", 0, 0.6938, 0.25], ["N", "4c", 0, 0.8744, 0.25], ["N", "8g", 0.1984, 0.6317, 0.25]], "relaxed_in": "r²SCAN", "starting_structure": "a calculated one from the Open Quantum Materials Database"}, "ground_state": {"method": "r²SCAN", "program": "dft", "energy_above_hull_meV_per_atom": 0, "magnetic_order": "antiferromagnetic"}, "notes_on_the_results": {"notes": ["Two bands of one spin meet at the conduction bottom, to within 5 meV.", "Holes: 0.66 mₑ along a, 4.07 along c and 72 along b, with a harmonic mean of 1.68. Their density-of-states mass, with all bands and valleys, is 3.22 mₑ. At the edge's own wavevector, the next band of its spin lies 0.15 eV lower. Among the states within 0.1 eV of the edge, that vertical distance falls to about 0.05 eV.", "The gap of these bands, 0.60 eV, is well under HSE06's, 1.55, but HSE06 can overstate the gaps of such compounds, so either may be the nearer.", "The real crystal may be a metal, without these band edges.", "The magnetic cell is twice as large as the crystal's primitive cell. That folds the bands, so the next band can be the same one, brought from another wavevector.", "The remaining notes are on the crystal's structure and ground state.", "Without a U, the gap in r²SCAN of a compound with moments on an open d shell can be several times too narrow."], "on_the_method": {"known_error": "We have no test on magnets or on bands as narrow as its electrons', whose masses depend strongly on the functional, and whose real carriers often hop as small polarons."}}, "run_times": {"this_property": ["r²SCAN single point with band energies, 7 runs (28 atoms, 96 k-points, spin-polarised): from 23 s (bands at 2 k-points) to 2.4 min (bands at 320 k-points) on 16 vCPUs (AMD EPYC), summing to 9.1 min.", "BoltzTraP2, band interpolation and Boltzmann transport (28 atoms, 16 bands, 554 irreducible k-points): 13 s on 4 vCPUs (Intel Xeon).", "Together these used 2.5 vCPU-hours."]}}